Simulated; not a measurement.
{"formula": "BaMgPtAg", "space_group": "R3m", "property": "electric field gradients and quadrupole couplings", "method": {"name": "r²SCAN", "program": "dft", "known_error": "These runs use's own PAW data, which differ from the ground state's."}, "notes": ["The gradients are for atoms at rest. Vzz is the tensor's principal value of largest size. A coupling is the size of eQVzz/h, for the isotope's tabulated quadrupole moment Q (Stone, IAEA, INDC(NDS)-0833, 2021).", "Spin–orbit coupling is left out, which can move the gradients at and beside Pt. In our tests it moved some heavy elements' by next to nothing, and Bi's in Bi₂Se₃ by over half.", "We haven't compared a gradient at Pt with measurement, so the known error doesn't cover it."], "caution": "Some of these results are doubtful; see the notes after them.", "values": {"sites": {"Ba": {"Vzz_1e21_V_per_m2": -9.74, "asymmetry": 0.0, "isotope": "137Ba", "quadrupole_coupling_size_MHz": 55.6, "highest_NQR_line_MHz": 27.8}, "Mg": {"Vzz_1e21_V_per_m2": 2.79, "asymmetry": 0.0, "isotope": "25Mg", "quadrupole_coupling_size_MHz": 13.4, "highest_NQR_line_MHz": 4.02}, "Pt": {"Vzz_1e21_V_per_m2": 14.0, "asymmetry": 0.0, "Vzz_axis": "along c"}, "Ag": {"Vzz_1e21_V_per_m2": 8.73, "asymmetry": 0.0}}}, "structure": {"cell": {"a": 4.642, "c": 16.844}, "sites": [["Ba", "3a", 0, 0, 0], ["Mg", "3a", 0, 0, 0.4882], ["Pt", "3a", 0, 0, 0.8008], ["Ag", "3a", 0, 0, 0.198]], "relaxed_in": "r²SCAN", "starting_structure": "a calculated one from the Alexandria database"}, "ground_state": {"method": "r²SCAN", "program": "dft", "energy_above_hull_meV_per_atom": 62, "magnetic_order": "none"}, "notes_on_the_results": {"notes": ["By Löwdin's projections in the DFT code, Pt's d orbitals hold 9.39 electrons, and dxy + dx²−y² − (dxz + dyz)/2 − dz² is −0.02, with z along the axis of Vzz. These counts move charge from anions to cations, so they compare only between sites with like neighbours, and to about 0.03 electron. A positive imbalance makes Vzz more positive, but uneven p orbitals, which aren't counted, often outweigh it.", "The gradient at Pt is what is left of large parts that cancel.", "At Ba, Mg and Ag, a coarser mesh of k-points may change the gradient by up to a quarter, or by 0.04 × 10²¹ V/m² where it is small."]}, "run_times": {"this_property": ["r²SCAN single point with electric field gradients (4 atoms, 12,348 k-points): 5.3 min on 4 vCPUs (Intel Xeon).", "r²SCAN single point with electric field gradients on a coarser k-mesh as a check (4 atoms, 4,500 k-points): 93 s on 4 vCPUs (Intel Xeon).", "r²SCAN single point (4 atoms, 1,960 k-points): 32 s on 4 vCPUs (AMD EPYC).", "Together these used 29 vCPU-minutes."]}}